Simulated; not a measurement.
{"formula": "La3Rh2Ag2Ge4", "space_group": "Immm", "property": "Bader charges", "method": {"name": "r²SCAN, with Bader's analysis of the density", "program": "our DFT code", "known_error": "In our tests on over 100 crystals, our DFT code's and VASP's mean charges of an element differed by 0.01 e in the median, and by about 0.3 e at most, in perchlorates, where our DFT code's match a calculation with all the electrons."}, "notes": ["Sites are numbered by element in the order of the structure's list, and are given only where an element's atoms differ by 0.05 e or more.", "A Bader charge is not an oxidation state: in a salt it's usually smaller, and in an alloy it also counts how the atoms share the space.", "Our own script averages the atoms' charges, and gives any maximum of the density on a bond between two like atoms of a non-metal or metalloid to those atoms.", "Electrons between the atoms, as in an electride, count as an atom's unless the density has a maximum there."], "structure": {"cell": {"a": 4.22, "b": 4.357, "c": 25.788}, "sites": [["La", "2a", 0, 0, 0], ["La", "4j", 0.5, 0, 0.3476], ["Rh", "4i", 0, 0, 0.2502], ["Ag", "4j", 0.5, 0, 0.0991], ["Ge", "4i", 0, 0, 0.4513], ["Ge", "4j", 0.5, 0, 0.2001]], "relaxed_in": "r²SCAN", "starting_structure": "a calculated one from the Open Quantum Materials Database"}, "values": {"mean_charges_e": {"La": 1.55, "Rh": -0.68, "Ag": -0.68, "Ge": -0.48}, "charges_of_unlike_sites_e": {"Ge1": -0.81, "Ge2": -0.15}, "mean_basin_volumes_Å3": {"La": 22.5, "Rh": 19.2, "Ag": 23.7, "Ge": 20.9}}, "ground_state": {"method": "r²SCAN", "program": "our DFT code", "energy_above_hull_meV_per_atom": 36, "magnetic_order": "none"}, "run_times": {"this_property": ["Our DFT code, r²SCAN single point with Bader charges (11 atoms, 400 k-points): 60 s on 4 vCPUs (AMD EPYC)."]}}